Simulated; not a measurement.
{"property": "energy of a planar fault", "host": "SiC", "host_structure": "zinc-blende", "fault": "intrinsic stacking fault on (1 1 1)", "condition": "2×10²⁰ free electrons per cm³", "series": ["The intrinsic stacking fault on (1 1 1) in zinc-blende SiC, by free carriers"], "definition": "The energy is the excess over the perfect crystal, for each unit of the fault's area. The carriers have a uniform background of opposite charge in place of dopants, in the neutral crystal's lattice. The smearing weakens their binding, and a deep level can draw only on the carriers of this short cell.", "method": "r²SCAN, with plane waves and PAW, in a periodic cell of 40 atoms with no vacuum, and one fault in its 50 Å. The stacking defines the structure, so none was searched for. The atoms and the cell relaxed along the normal, keeping the threefold symmetry. The plane waves faded out smoothly about a cutoff of 390 eV, with Gaussian smearing of 0.1 eV, and energies are taken to zero width. It was relaxed on 17×17×1 k-points, and its energy is on 33×33×2. The DFT code's search for lower electronic states ran on each final structure, and included magnetic ones. HSE06, PBEsol and LDA repeated it as single points on r²SCAN's structures, at 390, 390 and 390 eV. The structures were scaled by 1.000 for PBEsol and 0.994 for LDA, which brings the pure host to that functional's own volume. HSE06 took the coarser mesh, and its energies add r²SCAN's change from that to the finer one. There is no spin–orbit coupling, and no vibration or temperature. Neighbours are listed out to 2.30 Å, or to 1.22 times the nearest one's distance if that is more.", "known_errors": "Against measured intrinsic, I2 and single Shockley faults in 20 semiconductors, the median error was 10% (6 mJ/m²) in r²SCAN, 11% in HSE06, 18% in PBEsol and 29% in LDA. r²SCAN missed by a factor of 1.7 to 4.6 in ZnO, where it was low, and in GaN, InN, BeO, ZnS and ZnSe, where it was high. Other stackings' energies weren't checked. Cells half as long again moved 14 faults' energies by 1.2 mJ/m² (0.5%) on average, and at most by 9 (2.5%). The effect of strain or of carriers hasn't been checked against measurements.", "fault_energy_mJ_per_m2": {"r2SCAN": 26.1, "HSE06": 16.6, "PBEsol": 7.0, "LDA": 9.1}, "agreement": "The methods agree on the sign. They span 19.1, or 130% of their mean size.", "at_the_fault_r2SCAN": {"energy_for_each_cell_of_the_plane_meV": 13.4, "area_of_that_cell_ang2": 8.22, "on_the_coarser_mesh_mJ_per_m2": 27.0, "expansion_along_the_normal_ang": 0.017, "layers_by_cubic_or_hexagonal_stacking": "ccccccccchhccccccccc", "nearest_inequivalent_atoms": [{"element": "C", "height_ang": -5.35, "stacking": "cubic", "neighbours_ang": "3 Si at 1.885, 1 Si at 1.890", "bader_charge_e": -2.89}, {"element": "Si", "height_ang": -4.73, "stacking": "cubic", "neighbours_ang": "4 C at 1.886", "bader_charge_e": 2.89}, {"element": "C", "height_ang": -2.84, "stacking": "cubic", "neighbours_ang": "4 Si at 1.887", "bader_charge_e": -2.89}, {"element": "Si", "height_ang": -2.21, "stacking": "hexagonal", "neighbours_ang": "3 C at 1.887, 1 C at 1.894", "bader_charge_e": 2.88}, {"element": "C", "height_ang": -0.32, "stacking": "hexagonal", "neighbours_ang": "3 Si at 1.887, 1 Si at 1.894", "bader_charge_e": -2.89}, {"element": "Si", "height_ang": 0.32, "stacking": "hexagonal", "neighbours_ang": "3 C at 1.887, 1 C at 1.893", "bader_charge_e": 2.89}, {"element": "C", "height_ang": 2.21, "stacking": "hexagonal", "neighbours_ang": "3 Si at 1.886, 1 Si at 1.893", "bader_charge_e": -2.89}, {"element": "Si", "height_ang": 2.84, "stacking": "cubic", "neighbours_ang": "4 C at 1.886", "bader_charge_e": 2.9}, {"element": "C", "height_ang": 4.72, "stacking": "cubic", "neighbours_ang": "4 Si at 1.887", "bader_charge_e": -2.89}, {"element": "Si", "height_ang": 5.35, "stacking": "cubic", "neighbours_ang": "4 C at 1.887", "bader_charge_e": 2.89}]}, "perfect_crystal_r2SCAN": {"space_group": "F-43m (216)", "unstrained_cell_to_which_the_indices_refer": {"a_ang": 4.356, "b_ang": 4.356, "c_ang": 4.356, "alpha": 90.0, "beta": 90.0, "gamma": 90.0}, "bulk_modulus_at_fixed_shape_and_sites_GPa": 227, "unstrained_gap_eV": 1.72, "atoms": [{"element": "C", "neighbours_ang": "4 Si at 1.886", "bader_charge_e": -2.89}, {"element": "Si", "neighbours_ang": "4 C at 1.886", "bader_charge_e": 2.89}]}, "structure_r2SCAN": {"space_group": "P3m1 (156)", "cell_ang": [[3.08, 0.0, 0.0], [1.54, 2.668, 0.0], [0.0, 0.0, 50.321]], "atoms_ang": ["Si 0.000 0.000 -0.009", "C 0.000 0.000 1.878", "Si 3.080 1.779 2.507", "C 3.080 1.779 4.393", "Si 1.540 0.889 5.022", "C 1.540 0.889 6.908", "Si 0.000 0.000 7.537", "C 0.000 0.000 9.424", "Si 3.080 1.779 10.051", "C 3.080 1.779 11.939", "Si 1.540 0.889 12.566", "C 1.540 0.889 14.454", "Si 0.000 0.000 15.081", "C 0.000 0.000 16.970", "Si 3.080 1.779 17.595", "C 3.080 1.779 19.485", "Si 1.540 0.889 20.110", "C 1.540 0.889 21.999", "Si 0.000 0.000 22.630", "C 0.000 0.000 24.524", "Si 1.540 0.889 25.155", "C 1.540 0.889 27.048", "Si 0.000 0.000 27.675", "C 0.000 0.000 29.561", "Si 3.080 1.779 30.191", "C 3.080 1.779 32.077", "Si 1.540 0.889 32.707", "C 1.540 0.889 34.592", "Si 0.000 0.000 35.222", "C 0.000 0.000 37.107", "Si 3.080 1.779 37.737", "C 3.080 1.779 39.623", "Si 1.540 0.889 40.252", "C 1.540 0.889 42.138", "Si 0.000 0.000 42.767", "C 0.000 0.000 44.653", "Si 3.080 1.779 45.282", "C 3.080 1.779 47.168", "Si 1.540 0.889 47.797", "C 1.540 0.889 49.683"]}, "run_times": ["r²SCAN relaxation of the perfect crystal, in the DFT code (2 atoms): 8 s on 8 vCPUs (AMD EPYC).", "r²SCAN relaxation of a fault, with single points of it and of the perfect crystal, in the DFT code (40 atoms): 1,244 s on 16 vCPUs (Intel Xeon).", "HSE06 single points on r²SCAN's structures, in the DFT code (40 atoms): 894 s on 16 vCPUs (AMD EPYC).", "PBEsol search for the perfect crystal's volume, in the DFT code (2 atoms): 3 s on 8 vCPUs (AMD EPYC).", "PBEsol single points on r²SCAN's structures, in the DFT code (40 atoms): 379 s on 16 vCPUs (Intel Xeon 6975P-C).", "LDA search for the perfect crystal's volume, in the DFT code (2 atoms): 4 s on 8 vCPUs (AMD EPYC).", "LDA single points on r²SCAN's structures, in the DFT code (40 atoms): 179 s on 16 vCPUs (AMD EPYC)."]}